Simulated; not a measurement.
{"formula": "Na2CuCoF6", "space_group": "P2_1/c", "property": "relaxed structure and formation energy", "method": {"name": "r²SCAN+U (U = 2.3 eV on Co)", "program": "dft", "known_error": "On oxides and halides with a U in our tests, it missed measured formation enthalpies by 0.03 eV per atom and volumes by 1% on average. Its competing phases and elements may have used any of our builds. Put on one zero, their energies agreed within 0.13 meV per atom in nine of ten, but about one magnetic run in fifty ended in another state."}, "notes": ["A learned potential took the relaxation's first steps, and DFT finished it. No distortion of lower symmetry was looked for, except any that an order of spins or orbitals brings, so the crystal may be unstable against one.", "The hull is built from a list of measured and predicted phases of these elements, in the same method. Most of those were relaxed by a learned potential and then loosely by DFT, which in a few left the potential's cell as it was.", "The energies of the metals with a U, and of O₂, F₂ and Cl₂, each have a shift that is fitted to measured formation enthalpies.", "In our tests on fluorides of Cr and Co, the method favoured the metal's higher valence by about 0.2 eV per metal atom, which bears on the energy above the hull.", "A label such as F1 counts that element's sites, in the structure's order.", "The formation energy is relative to bcc Na, fcc Cu, Co's fitted energy and F₂'s fitted energy.", "Our list of phases has no other structure of this formula, so none was compared.", "r²SCAN+U can choose the wrong magnetic order, or give one to a crystal that really has none."], "caution": "Some of these results are doubtful; see the notes after them.", "values": {"formation_energy_eV_per_atom": -2.468, "energy_above_hull_meV_per_atom": 12, "band_gap_eV": 0.72, "gap_is_direct": true, "least_direct_gap_eV": 0.72, "density_g_per_cm3": 4.05, "volume_Å3_per_atom": 11.58, "magnetic_order": "ferrimagnetic", "kind_of_order_is_decided_in_this_method": true, "net_moment_μB_per_formula_unit": 2.0, "dimensions_of_bonding": 3, "is_polar": false, "nearest_neighbours_Å": {"Cu–F": 1.9, "Co–F": 1.97, "Na–F": 2.26}, "neighbours": {"Na": "8 F at 2.26 to 2.80 Å [1 more F at 3.24 Å]", "Cu": "6 F (2 at 1.90, 2 at 2.01 and 2 at 2.16 Å) [CuF₆ octahedron, uneven bonds]", "Co": "6 F (2 at 1.97, 2 at 2.06 and 2 at 2.07 Å) [CoF₆ octahedron, angles 85 to 95°]", "F1": "1 Cu at 1.90 Å, 1 Co at 2.07 Å and 2 Na at 2.30 and 2.35 Å", "F2": "1 Co at 1.97 Å, 1 Cu at 2.16 Å and 3 Na (1 at 2.26, 1 at 2.48 and 1 at 2.80 Å)", "F3": "1 Cu at 2.01 Å, 1 Co at 2.06 Å (Cu–F–Co 148°) and 3 Na (1 at 2.33 and 2 at 2.57 Å)"}, "shortest_distances_of_other_pairs_Å": {"Na–Co": 3.08, "Na–Cu": 3.14, "Na–Na": 3.75, "Cu–Co": 3.77}, "lowest_mixture_of_other_formulas": [{"formula": "NaCoF3", "space_group": "Pnma", "share_of_atoms": 0.5, "formation_energy_eV_per_atom": -2.63, "structure_is_from": "the Materials Project"}, {"formula": "NaCuF3", "space_group": "P-1", "share_of_atoms": 0.5, "formation_energy_eV_per_atom": -2.33, "structure_is_from": "the Materials Project"}], "energy_above_that_mixture_meV_per_atom": 12}, "structure": {"cell": {"a": 5.4, "b": 5.691, "c": 9.195, "beta": 124.92}, "sites": [["Na", "4e", 0.2748, 0.0668, 0.7564], ["Cu", "2a", 0, 0, 0], ["Co", "2d", 0.5, 0, 0.5], ["F", "4e", 0.1314, 0.0395, 0.2394], ["F", "4e", 0.2671, 0.6858, 0.0641], ["F", "4e", 0.3499, 0.1952, 0.0469]], "relaxed_in": "r²SCAN+U (U = 2.3 eV on Co)", "before_relaxation": {"source": "a calculated one from the Alexandria database", "space_group": "P2_1/c", "cell": {"a": 5.485, "b": 5.794, "c": 9.366, "beta": 125.16}, "sites": [["Na", "4e", 0.272, 0.0672, 0.7543], ["Cu", "2a", 0, 0, 0], ["Co", "2d", 0.5, 0, 0.5], ["F", "4e", 0.1328, 0.0365, 0.2433], ["F", "4e", 0.2694, 0.6797, 0.0618], ["F", "4e", 0.3466, 0.1912, 0.0479]]}}, "notes_on_the_results": {"notes": ["Through its 8 F, Na shares faces with 1 Cu and 1 Co, edges with 4 Na, 2 Cu and 2 Co, and corners with 6 Na, 1 Cu and 1 Co. Through its 6 F, Cu shares faces with 2 Na, edges with 4 Na, and corners with 2 Na and 6 Co. Through its 6 F, Co shares faces with 2 Na, edges with 4 Na, and corners with 2 Na and 6 Cu.", "Occupations of the d shells' natural orbitals, out of 1 for each spin, with U = 2.3 eV on Co: Co, majority 1.00 × 3, 0.99 × 2 and minority 1.00 × 2, 0.10, 0.08, 0.03.", "The electrons with a U may settle in several states, and this is the lowest that a search found in this cell.", "The band gap is direct, at Γ. Both edges of the gap belong to the majority spin.", "The crystal has moments on Cu, which has no U, and in our tests on such compounds the gap in r²SCAN+U was typically a third of HSE06's."]}, "run_times": {"relaxation_and_ground_state": ["The learned potential PET-OMat, first guess at the structure, which DFT may not use (20 atoms): 14 s on 4 vCPUs (Intel Xeon).", "r²SCAN+U single point, 11 runs (20 atoms): from 14 s (48 k-points, light settings) to 36 s (48 k-points, spin-polarised) on 4 vCPUs, summing to 4.4 min.", "r²SCAN+U single point, 13 runs (spin-polarised): from 7 s (20 atoms, 48 k-points, light settings) to 26 s (20 atoms, 168 k-points) on 16 vCPUs, summing to 3.5 min.", "r²SCAN+U search for the lowest filling of the orbitals, 2 runs (20 atoms, 12 k-points, spin-polarised, light settings): 46 s to 2.0 min each on 4 vCPUs (Intel Xeon).", "r²SCAN+U relaxation, 4 runs (20 atoms): from 10 s (90 k-points, 2 steps) to 55 s (90 k-points, spin-polarised, 9 steps) on 16 vCPUs (Intel Xeon), summing to 2.1 min.", "r²SCAN+U single point with band energies, 2 runs (20 atoms, 168 k-points, spin-polarised): 10 s (bands at 5 k-points) and 47 s (bands at 165 k-points) on 16 vCPUs.", "Together these used 2.3 vCPU-hours."]}}